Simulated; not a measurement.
{"subject": "A step of wet etching: the Si–C bond of Si(CH₃)(OH)₂–CH₃, attacked in water by HF, with 3 further water molecules", "context": "The cluster is a free molecule that stands for one site of a low-k organosilicate, with no lattice to hold it. The etchant is met in dilute HF. Clusters and etchants are crossed systematically, so this needn't be a workable etch, and one step's rate isn't a film's etch rate.", "cluster_smiles": "C[Si:1](O)(O)[CH3:2]", "etchant_smiles": "[FH:3]", "numbered_atoms": "1 is the centre, 2 leaves it, and 3 or an atom like it attacks. Protons on N, O, S and halogens are free to move, so the names are of the starting forms.", "total_charge": 0, "method": {"search": "A learned potential (OrbMol-v2), with a correction for the solvent that we fitted to DFT, searched at random for the complexes, intermediates and saddles, with protons passing directly or by way of the other molecules. It kept only paths on which the named etchant breaks the named bond, though a water may bind the centre too, and which leave the cluster's other bonds whole. So an attack by another of the molecules, on another bond or on a capping group may be faster. Most of that search ran on a quicker network that we taught to copy the potential, which then refined the lowest. All structures are closed shells, so no path by way of radicals, or of the solid's own electrons and holes, was searched.", "structures_and_vibrations": "B3LYP-D4 in PySCF, in a C-PCM continuum of water with SMD's radii (but at least 2 Å for metals), then converged the lowest candidates, followed each saddle downhill to both its ends by relaxations in short steps, and gave the vibrations, by differences of its forces. Its basis is def2-SVP on H to F, and def2-TZVP on heavier atoms without the main groups' f functions, with diffuse functions on N, chalcogens and halogens. Every structure, vibration and energy here is from DFT or beyond. ", "energies": "Final energies are single points by PySCF, in the def2-TZVPD basis with density fitting, in SMD's continuum of water at 25 °C, with SMD18's radii for Br and I and at least 2 Å for each metal. Elements past Kr have def2's scalar-relativistic core potentials, and there is no other relativity, no spin–orbit coupling and no counterpoise correction. The second continuum is C-PCM, with 1.2 times the van der Waals radii (1.32 Å for H, and at least 2.4 Å for metals) and no surface tensions. The values in a vacuum are on the same structures. There most ions with two or more negative charges don't bind their last electrons, which only the basis holds in. CCSD(T) is a composite estimate of its basis limit in a vacuum, with ωB97M-V's solvation energy added: Hartree–Fock in quadruple zeta, MP2's correlation extrapolated from triple and quadruple zeta (both by PySCF), and Psi4's DLPNO-CCSD(T) less its local MP2 in triple zeta, with its normal cut-offs, but for a tight one on pairs and looser ones on triples. The bases are jun-cc-pV(n+d)Z for H, B to F and Al to Cl, cc-pwCVnZ for the d block, and aug-cc-pwCVnZ less its highest diffuse shell for the heavier p block, with core potentials from Cu on. The d block's outer cores and the heavier p block's d shells are correlated, and other cores are frozen. On 14 small reactions of ours, the local approximation was 0.014 eV (0.6% of their mean size) from canonical CCSD(T) on average, and at most 0.04 eV (3%), and bound every complex a little too weakly.", "charges_and_bond_orders": "Charges, Wiberg's bond orders (both in intrinsic atomic orbitals) and frontier levels are ωB97M-V's in SMD. Atoms are numbered by their lines in that point's own structure, and angles are in degrees.", "free_energies": "A free energy adds to each method's energy the zero-point and thermal terms of a rigid rotor and harmonic oscillator, with Grimme's free-rotor entropy for soft modes, at 1 mol/L. Each state is the lowest arrangement that was found for it, with no symmetry number or entropy of conformers, so values are for one bond. Changes of conformer and of hydrogen bonds, the moves of protons away from an intermediate's centre or within the reactants' and products' complexes, and a metal's uptake of water are all taken to be fast.", "barriers_and_rates": "The barrier is the largest rise in free energy along the path, from the separate reactants, their complex, or any intermediate that is reached before that rise's top. B3LYP-D4, with estimated thermal terms, judges which minima off the path are so reached. But where such a minimum seemed deep enough to raise the barrier, and its way in lay within about 30 kJ/mol of that top, ωB97M-V at 25 °C settles it for all methods. Every method's barrier is along the path that is lowest by ωB97M-V, which needn't be its own lowest. Rates are Eyring's, with no tunnelling or recrossing. The continuum is that of pure water at 25 °C at every temperature, which is a rough stand-in for a hot or concentrated bath, and its own entropy is counted in the energy. Bringing molecules together costs a gas's entropy here, so a barrier from the separate reactants probably grows too fast with temperature, by roughly 15 kJ/mol in 100 K, and these rates give no reliable activation energy."}, "known_errors": "These calculations missed their check against measurements, in every method. On 31 measured rates of molecules in water, ωB97M-V's barriers are 13 kJ/mol (17%) off on average, which is over a hundredfold in rate. It orders 49 of 53 clearly different pairs of molecules' rates rightly, but its differences are about as far off as the measured ones are large. Against 19 etch rates of Si, Ge and their compounds, each taken as one site's barrier, it's 27 kJ/mol (30%) off, and orders only 16 of 21 clear pairs rightly, so it doesn't predict selectivities. Its 22 activation energies are 30 kJ/mol (51%) too low on average. No molecule tested an oxidation, fluoride's attack on Si, or any bond of Si or Ge but Si–O, and nothing tested HfO₂, ZrO₂, a low-k film or any III–V compound but AlN. In our own tests, three new searches in place of the one, with an earlier and less thorough way of following them up, moved 102 barriers by 4 kJ/mol (6%) on average, 13 of them by over 10, and by at most 26. Converging and vibrating the structures again in a triple-zeta basis on every atom moved 21 smaller cases' barriers by 1.2 kJ/mol (1.4%) on average, and by at most 4. The forces leave out the grid's response. Adding it, on a finer grid, moved 34 structures' free energies by 0.3 kJ/mol on average (0.4% of a typical barrier), and by at most 3.", "separate_reactants": {"about": "The zero of every level is the cluster alone at 1 mol/L, and the etchant together with its waters at 1 mol/L, each in the continuum.", "cluster": {"centre": "Si2", "centre's_charge": 1.74, "centre's_neighbours": [{"atoms": "Si2–C3", "group": "CH₃, which leaves", "length_ang": 1.857, "bond_order": 0.8, "charge": -0.94}, {"atoms": "Si2–C1", "group": "CH₃", "length_ang": 1.849, "bond_order": 0.83, "charge": -0.93, "angle_from_the_leaving_atom": 115}, {"atoms": "Si2–O4", "group": "OH", "length_ang": 1.668, "bond_order": 0.74, "charge": -0.92, "hydrogen_bonds_accepted": 0, "angle_from_the_leaving_atom": 110}, {"atoms": "Si2–O5", "group": "OH", "length_ang": 1.668, "bond_order": 0.74, "charge": -0.92, "hydrogen_bonds_accepted": 0, "angle_from_the_leaving_atom": 110}], "highest_filled_eV": -10.526, "lowest_empty_eV": 0.818}, "etchant_with_its_waters": {"molecules": "HF + 3 H₂O", "highest_filled_eV": -11.694}}, "mechanism": "dissociative: the bond breaks before the new group binds", "lowest_path_found": [{"point": "the reactants' complex", "molecules": "SiC₂H₈O₂ + HF + 3 H₂O", "free_energy_at_25_C_kJ_per_mol": {"ωB97M-V": 21.3, "PBE0-D3(BJ)": 16.2, "r²SCAN-D4": 13.7, "LC-ωPBE-D3(BJ)": 21.3, "CCSD(T)": 25.3, "ωB97M-V in C-PCM": 19.8}, "energy_without_thermal_terms_by_ωB97M-V_kJ_per_mol": -32.1, "centre": "Si2", "centre's_charge": 1.72, "centre's_neighbours": [{"atoms": "Si2–C5", "group": "CH₃, which leaves", "length_ang": 1.851, "bond_order": 0.83, "charge": -0.93}, {"atoms": "Si2–C1", "group": "CH₃", "length_ang": 1.85, "bond_order": 0.83, "charge": -0.93, "angle_from_the_leaving_atom": 116}, {"atoms": "Si2–O3", "group": "OH", "length_ang": 1.678, "bond_order": 0.71, "charge": -0.88, "hydrogen_bonds_accepted": 1, "angle_from_the_leaving_atom": 110}, {"atoms": "Si2–O4", "group": "OH", "length_ang": 1.665, "bond_order": 0.74, "charge": -0.9, "hydrogen_bonds_accepted": 1, "angle_from_the_leaving_atom": 106}]}, {"point": "saddle 1", "what": "Between the two ends of its descents, Si2–C5 breaks, H14 moves from O4 to O8, H18 moves from F6 to C5 and H21 moves from O8 to F6.", "unstable_mode_per_cm": "574i", "that_mode_mostly_changes": ["F6–H18", "C5–H18"], "free_energy_at_25_C_kJ_per_mol": {"ωB97M-V": 166.2, "PBE0-D3(BJ)": 158.7, "r²SCAN-D4": 145.9, "LC-ωPBE-D3(BJ)": 167.7, "CCSD(T)": 178.7, "ωB97M-V in C-PCM": 168.7}, "energy_without_thermal_terms_by_ωB97M-V_kJ_per_mol": 113.1, "centre": "Si2", "centre's_charge": 1.79, "centre's_neighbours": [{"atoms": "Si2–C5", "group": "CH₄, which leaves", "length_ang": 2.047, "bond_order": 0.41, "charge": -0.9}, {"atoms": "Si2–C1", "group": "CH₃", "length_ang": 1.836, "bond_order": 0.86, "charge": -0.91, "angle_from_the_leaving_atom": 101}, {"atoms": "Si2–O3", "group": "OH", "length_ang": 1.62, "bond_order": 0.84, "charge": -0.91, "hydrogen_bonds_accepted": 0, "angle_from_the_leaving_atom": 109}, {"atoms": "Si2–O4", "group": "OH", "length_ang": 1.616, "bond_order": 0.85, "charge": -0.92, "hydrogen_bonds_accepted": 0, "angle_from_the_leaving_atom": 109}], "other_changing_bonds": [{"atoms": "C5–H18", "length_ang": 1.245, "bond_order": 0.56}, {"atoms": "F6–H18", "length_ang": 1.395, "bond_order": 0.21}]}, {"point": "intermediate 1", "what": "an intermediate with the bond broken and nothing in its place", "molecules": "SiCH₄O₂ + CH₄ + HF + 3 H₂O", "free_energy_at_25_C_kJ_per_mol": {"ωB97M-V": 116.0, "PBE0-D3(BJ)": 114.5, "r²SCAN-D4": 103.6, "LC-ωPBE-D3(BJ)": 125.3, "CCSD(T)": 122.3, "ωB97M-V in C-PCM": 116.0}, "energy_without_thermal_terms_by_ωB97M-V_kJ_per_mol": 77.6, "centre": "Si2", "centre's_charge": 1.78, "centre's_neighbours": [{"atoms": "Si2–C5", "group": "CH₄, which leaves", "length_ang": 3.222, "bond_order": 0, "charge": -0.69}, {"atoms": "Si2–C1", "group": "CH₃", "length_ang": 1.83, "bond_order": 0.88, "charge": -0.93, "angle_from_the_leaving_atom": 92}, {"atoms": "Si2–O3", "group": "OH", "length_ang": 1.596, "bond_order": 0.91, "charge": -0.91, "hydrogen_bonds_accepted": 0, "angle_from_the_leaving_atom": 88}, {"atoms": "Si2–O4", "group": "O", "length_ang": 1.543, "bond_order": 1.26, "charge": -1.03, "hydrogen_bonds_accepted": 1, "angle_from_the_leaving_atom": 93}]}, {"point": "held point 1", "what": "No lower saddle was found for this part, in which Si2–F6 forms, H21 moves from O9 to O3 and H24 moves from F6 to O9. In its place this is the structure relaxed with Si2–F6 held apart, from which DFT falls to the bonded side when it's let go.", "force_left_on_that_bond_eV_per_ang": 0.07, "free_energy_at_25_C_kJ_per_mol": {"ωB97M-V": 121.5, "PBE0-D3(BJ)": 121.7, "r²SCAN-D4": 112.1, "LC-ωPBE-D3(BJ)": 130.5, "CCSD(T)": 126.2, "ωB97M-V in C-PCM": 117.4}, "energy_without_thermal_terms_by_ωB97M-V_kJ_per_mol": 83.1, "centre": "Si2", "centre's_charge": 1.78, "centre's_neighbours": [{"atoms": "Si2–C5", "group": "CH₄, which leaves", "length_ang": 3.296, "bond_order": 0, "charge": -0.68}, {"atoms": "Si2–C1", "group": "CH₃", "length_ang": 1.826, "bond_order": 0.89, "charge": -0.92, "angle_from_the_leaving_atom": 97}, {"atoms": "Si2–O3", "group": "O", "length_ang": 1.548, "bond_order": 1.21, "charge": -1.01, "hydrogen_bonds_accepted": 2, "angle_from_the_leaving_atom": 90}, {"atoms": "Si2–O4", "group": "OH", "length_ang": 1.596, "bond_order": 0.92, "charge": -0.89, "hydrogen_bonds_accepted": 0, "angle_from_the_leaving_atom": 83}, {"atoms": "Si2–F6", "group": "FH", "length_ang": 3.278, "bond_order": 0, "charge": -0.58, "hydrogen_bonds_accepted": 0, "angle_from_the_leaving_atom": 174}]}, {"point": "the products' complex", "molecules": "SiCH₅O₂F + CH₄ + 3 H₂O", "free_energy_at_25_C_kJ_per_mol": {"ωB97M-V": -99.5, "PBE0-D3(BJ)": -90.8, "r²SCAN-D4": -102.3, "LC-ωPBE-D3(BJ)": -89.9, "CCSD(T)": -101.4, "ωB97M-V in C-PCM": -99.3}, "energy_without_thermal_terms_by_ωB97M-V_kJ_per_mol": -148.4, "centre": "Si2", "centre's_charge": 1.88, "centre's_neighbours": [{"atoms": "Si2–C5", "group": "CH₄, which leaves", "length_ang": 4.646, "bond_order": 0, "charge": -0.67}, {"atoms": "Si2–C1", "group": "CH₃", "length_ang": 1.833, "bond_order": 0.83, "charge": -0.94}, {"atoms": "Si2–O3", "group": "OH", "length_ang": 1.628, "bond_order": 0.8, "charge": -0.94, "hydrogen_bonds_accepted": 0}, {"atoms": "Si2–O4", "group": "OH", "length_ang": 1.632, "bond_order": 0.8, "charge": -0.93, "hydrogen_bonds_accepted": 0}, {"atoms": "Si2–F6", "group": "F", "length_ang": 1.645, "bond_order": 0.58, "charge": -0.59, "hydrogen_bonds_accepted": 1}], "imaginary_modes_counted_as_real_per_cm": ["36i"]}], "barrier": {"at_25_C_kJ_per_mol": {"ωB97M-V": 166.2, "PBE0-D3(BJ)": 158.7, "r²SCAN-D4": 145.9, "LC-ωPBE-D3(BJ)": 167.7, "CCSD(T)": 178.7, "ωB97M-V in C-PCM": 168.7}, "range_over_the_methods_kJ_per_mol": 32.8, "that_range_as_percent_of_ωB97M-V's_barrier": 20, "by_ωB97M-V_it_runs": "from the separate reactants to saddle 1", "its_parts_by_ωB97M-V_kJ_per_mol": {"energy_in_a_vacuum": 101.3, "the_continuum": 11.8, "zero_point_energy": 1.9, "thermal_enthalpy": -1.9, "minus_T_times_entropy": 53.2}, "the_same_rise_by_the_structures'_B3LYP-D4_kJ_per_mol": 161.6}, "rates": [{"celsius": 25, "barrier_by_ωB97M-V_kJ_per_mol": 166.2, "log10_of_the_rate_per_second_with_1_mol_per_L_of_etchant": {"ωB97M-V": -16.3, "PBE0-D3(BJ)": -15.0, "r²SCAN-D4": -12.8, "LC-ωPBE-D3(BJ)": -16.6, "CCSD(T)": -18.5, "ωB97M-V in C-PCM": -16.8}, "log10_of_the_dilute_rate_constant_from_the_separate_reactants_by_ωB97M-V_L_per_mol_s": -16.3}, {"celsius": 80, "barrier_by_ωB97M-V_kJ_per_mol": 176.4, "log10_of_the_rate_per_second_with_1_mol_per_L_of_etchant": {"ωB97M-V": -13.2, "PBE0-D3(BJ)": -12.1, "r²SCAN-D4": -10.2, "LC-ωPBE-D3(BJ)": -13.4, "CCSD(T)": -15.1, "ωB97M-V in C-PCM": -13.6}}], "another_path": {"mechanism": "dissociative: the bond breaks before the new group binds", "points": ["the reactants' complex", {"point": "saddle 2", "what": "Between the two ends of its descents, Si2–C5 breaks and H18 moves from F6 to C5.", "unstable_mode_per_cm": "562i", "that_mode_mostly_changes": ["F6–H18", "C5–H18"], "free_energy_at_25_C_kJ_per_mol": {"ωB97M-V": 166.5, "PBE0-D3(BJ)": 160.3, "r²SCAN-D4": 146.4, "LC-ωPBE-D3(BJ)": 168.8, "CCSD(T)": 178.7, "ωB97M-V in C-PCM": 170.0}, "energy_without_thermal_terms_by_ωB97M-V_kJ_per_mol": 113.2, "centre": "Si2", "centre's_charge": 1.79, "centre's_neighbours": [{"atoms": "Si2–C5", "group": "CH₄, which leaves", "length_ang": 2.05, "bond_order": 0.41, "charge": -0.9}, {"atoms": "Si2–C1", "group": "CH₃", "length_ang": 1.836, "bond_order": 0.86, "charge": -0.91, "angle_from_the_leaving_atom": 100}, {"atoms": "Si2–O3", "group": "OH", "length_ang": 1.615, "bond_order": 0.85, "charge": -0.92, "hydrogen_bonds_accepted": 0, "angle_from_the_leaving_atom": 108}, {"atoms": "Si2–O4", "group": "OH", "length_ang": 1.622, "bond_order": 0.84, "charge": -0.91, "hydrogen_bonds_accepted": 0, "angle_from_the_leaving_atom": 109}], "other_changing_bonds": [{"atoms": "C5–H18", "length_ang": 1.244, "bond_order": 0.56}, {"atoms": "F6–H18", "length_ang": 1.392, "bond_order": 0.21}]}, {"point": "intermediate 2", "what": "an intermediate with the bond broken and nothing in its place", "molecules": "SiCH₅O₂⁺ + CH₄ + F⁻ + 3 H₂O", "free_energy_at_25_C_kJ_per_mol": {"ωB97M-V": 107.8, "PBE0-D3(BJ)": 105.3, "r²SCAN-D4": 92.6, "LC-ωPBE-D3(BJ)": 115.7, "CCSD(T)": 118.4, "ωB97M-V in C-PCM": 107.8}, "energy_without_thermal_terms_by_ωB97M-V_kJ_per_mol": 70.8, "centre": "Si2", "centre's_charge": 1.82, "centre's_neighbours": [{"atoms": "Si2–C5", "group": "CH₄, which leaves", "length_ang": 3.13, "bond_order": 0, "charge": -0.68}, {"atoms": "Si2–C1", "group": "CH₃", "length_ang": 1.82, "bond_order": 0.91, "charge": -0.92, "angle_from_the_leaving_atom": 91}, {"atoms": "Si2–O3", "group": "OH", "length_ang": 1.56, "bond_order": 1.09, "charge": -0.93, "hydrogen_bonds_accepted": 0, "angle_from_the_leaving_atom": 93}, {"atoms": "Si2–O4", "group": "OH", "length_ang": 1.578, "bond_order": 0.99, "charge": -0.9, "hydrogen_bonds_accepted": 0, "angle_from_the_leaving_atom": 90}]}, {"point": "saddle 3", "what": "Between the two ends of its descents, H14 moves from O4 to O8.", "unstable_mode_per_cm": "512i", "that_mode_mostly_changes": ["O8–H14", "O4–H14"], "free_energy_at_25_C_kJ_per_mol": {"ωB97M-V": 113.3, "PBE0-D3(BJ)": 107.7, "r²SCAN-D4": 93.6, "LC-ωPBE-D3(BJ)": 119.3, "CCSD(T)": 125.4, "ωB97M-V in C-PCM": 114.7}, "energy_without_thermal_terms_by_ωB97M-V_kJ_per_mol": 76.1, "note": "By ωB97M-V, with the thermal terms, it lies under a neighbouring minimum, and so is no barrier from that side.", "centre": "Si2", "centre's_charge": 1.81, "centre's_neighbours": [{"atoms": "Si2–C5", "group": "CH₄, which leaves", "length_ang": 3.172, "bond_order": 0, "charge": -0.68}, {"atoms": "Si2–C1", "group": "CH₃", "length_ang": 1.823, "bond_order": 0.91, "charge": -0.92, "angle_from_the_leaving_atom": 91}, {"atoms": "Si2–O3", "group": "OH", "length_ang": 1.574, "bond_order": 1.01, "charge": -0.92, "hydrogen_bonds_accepted": 0, "angle_from_the_leaving_atom": 91}, {"atoms": "Si2–O4", "group": "OH", "length_ang": 1.562, "bond_order": 1.09, "charge": -0.94, "hydrogen_bonds_accepted": 0, "angle_from_the_leaving_atom": 92}], "other_changing_bonds": [{"atoms": "O4–H14", "length_ang": 1.185, "bond_order": 0.44}, {"atoms": "O8–H14", "length_ang": 1.229, "bond_order": 0.4}]}, "intermediate 1", "held point 1", "the products' complex"], "barrier_at_25_C_kJ_per_mol": {"ωB97M-V": 166.5, "PBE0-D3(BJ)": 160.3, "r²SCAN-D4": 146.4, "LC-ωPBE-D3(BJ)": 168.8, "CCSD(T)": 178.7, "ωB97M-V in C-PCM": 170.0}}, "a_third_path": {"mechanism": "direct: no adduct of the new group was found to lie on the path", "points": ["the reactants' complex", {"point": "saddle 4", "what": "Between the two ends of its descents, Si2–F6 forms, Si2–C5 breaks and H18 moves from F6 to C5.", "unstable_mode_per_cm": "335i", "that_mode_mostly_changes": ["F6–H18"], "free_energy_at_25_C_kJ_per_mol": {"ωB97M-V": 171.7, "PBE0-D3(BJ)": 167.1, "r²SCAN-D4": 155.6, "LC-ωPBE-D3(BJ)": 171.7, "CCSD(T)": 183.6, "ωB97M-V in C-PCM": 179.6}, "energy_without_thermal_terms_by_ωB97M-V_kJ_per_mol": 131.7, "centre": "Si2", "centre's_charge": 1.82, "centre's_neighbours": [{"atoms": "Si2–C5", "group": "CH₄, which leaves", "length_ang": 2.072, "bond_order": 0.39, "charge": -0.87}, {"atoms": "Si2–C1", "group": "CH₃", "length_ang": 1.831, "bond_order": 0.86, "charge": -0.92, "angle_from_the_leaving_atom": 112}, {"atoms": "Si2–O3", "group": "OH", "length_ang": 1.609, "bond_order": 0.86, "charge": -0.92, "hydrogen_bonds_accepted": 0, "angle_from_the_leaving_atom": 106}, {"atoms": "Si2–O4", "group": "OH", "length_ang": 1.633, "bond_order": 0.8, "charge": -0.89, "hydrogen_bonds_accepted": 0, "angle_from_the_leaving_atom": 98}, {"atoms": "Si2–F6", "group": "F", "length_ang": 2.966, "bond_order": 0, "charge": -0.67, "hydrogen_bonds_accepted": 3, "angle_from_the_leaving_atom": 60}], "other_changing_bonds": [{"atoms": "C5–H18", "length_ang": 1.214, "bond_order": 0.61}, {"atoms": "F6–H18", "length_ang": 1.45, "bond_order": 0.17}]}, "the products' complex"], "barrier_at_25_C_kJ_per_mol": {"ωB97M-V": 171.7, "PBE0-D3(BJ)": 167.1, "r²SCAN-D4": 155.6, "LC-ωPBE-D3(BJ)": 171.7, "CCSD(T)": 183.6, "ωB97M-V in C-PCM": 179.6}}, "net_reaction": {"about": "That bond's reaction with the neutral reagent, between separate molecules in the continuum with no explicit water, each at 1 mol/L but for water, which is pure. Against eight measured equilibria, ωB97M-V's net reactions are 28 kJ/mol (109%) too favourable for the four in which HF replaces a borate's OH, and 6 (47%) off on average for the rest. Against the NBS tables (Wagman et al., J. Phys. Chem. Ref. Data 11, Suppl. 2, 1982), ωB97M-V in SMD hydrates a lone HF 14 kJ/mol (43%) too weakly, and a water 4 kJ/mol (16%) too strongly, which by itself makes the side with HF too high.", "smiles": "C[Si](C)(O)O + F >> C + C[Si](O)(O)F", "free_energy_at_25_C_kJ_per_mol": {"ωB97M-V": -144.6, "PBE0-D3(BJ)": -137.0, "r²SCAN-D4": -150.4, "LC-ωPBE-D3(BJ)": -138.5, "CCSD(T)": -144.4, "ωB97M-V in C-PCM": -150.0}, "energy_without_thermal_terms_by_ωB97M-V_kJ_per_mol": -142.4}, "other_saddles_or_held_points": {"about": "These are the structures' own B3LYP-D4 energies, with no thermal terms, above the reactants' complex. None is on the paths above.", "list": [{"between": ["the products' complex", "an intermediate with the bond whole"], "is_a_saddle": false, "energy_kJ_per_mol": 167.6, "changing_bonds_ang": ["Si–F 3.28"]}]}, "starts_in_the_search": 8524, "series": ["Si–CH₃, with OH or CH₃ on the centre, in which what changes is the number of CH₃ groups on the centre", "Si(CH₃)(OH)₂–CH₃ with each etchant"], "structures_ang": {"the separate cluster": ["C 1.542 0.029 0.908", "Si 0.007 0.351 -0.070", "C -1.054 -1.139 -0.388", "O 0.514 1.004 -1.518", "O -0.861 1.484 0.795", "H 1.293 -0.378 1.901", "H 2.119 0.958 1.053", "H 2.187 -0.698 0.390", "H -1.390 -1.589 0.561", "H -0.496 -1.903 -0.954", "H -1.950 -0.868 -0.972", "H -0.137 1.092 -2.231", "H -1.775 1.659 0.525"], "the reactants' complex": ["C -0.421 -0.781 -2.269", "Si 0.720 -0.765 -0.813", "O 1.147 0.845 -0.617", "O -0.064 -1.294 0.558", "C 2.248 -1.798 -0.972", "F -2.627 -0.496 0.882", "O -0.764 2.800 -0.261", "O 0.451 0.330 2.792", "O -1.807 1.507 1.847", "H -0.798 -1.799 -2.457", "H 0.102 -0.435 -3.176", "H -1.285 -0.120 -2.097", "H 1.845 1.053 0.023", "H -1.026 -1.093 0.634", "H 2.852 -1.471 -1.833", "H 2.870 -1.717 -0.065", "H 1.988 -2.859 -1.115", "H -2.297 0.430 1.323", "H -1.356 2.806 -1.029", "H -0.072 2.129 -0.475", "H 0.385 -0.365 2.098", "H 0.368 -0.141 3.635", "H -0.986 1.181 2.305", "H -1.472 2.053 1.080"], "saddle 1": ["C 2.811 -0.645 1.348", "Si 1.150 -0.336 0.630", "O 1.285 -0.048 -0.959", "O 0.352 0.758 1.512", "C 0.264 -2.163 0.888", "F -1.700 -0.866 -0.273", "O -0.949 0.457 -2.359", "O -2.092 1.494 0.859", "O -1.767 2.957 -1.499", "H 3.336 -1.441 0.799", "H 2.736 -0.931 2.408", "H 3.407 0.280 1.278", "H 0.514 0.173 -1.547", "H -0.563 1.106 1.281", "H 1.061 -2.677 0.331", "H -0.599 -2.852 0.786", "H 0.443 -2.144 1.973", "H -0.581 -1.436 0.334", "H -1.398 -0.119 -1.683", "H -1.079 0.032 -3.221", "H -2.170 0.607 0.432", "H -2.017 2.115 0.096", "H -0.996 3.544 -1.475", "H -1.448 2.135 -1.939"], "intermediate 1": ["C -0.396 -3.064 -1.276", "Si -0.316 -1.297 -0.807", "O -1.240 -0.963 0.450", "O 0.487 -0.241 -1.595", "C 2.092 -1.865 1.258", "F 1.251 2.159 1.454", "O -1.882 3.018 -0.703", "O -1.416 1.376 1.514", "O 0.782 2.257 -0.879", "H -0.428 -3.698 -0.377", "H 0.464 -3.337 -1.903", "H -1.323 -3.237 -1.850", "H -1.695 1.979 0.788", "H 0.683 1.299 -1.180", "H 2.975 -2.067 1.880", "H 1.235 -2.426 1.657", "H 2.308 -2.187 0.228", "H 1.877 -0.786 1.279", "H -2.468 2.682 -1.400", "H -2.132 3.949 -0.587", "H -0.490 1.643 1.694", "H -1.310 -0.027 0.863", "H -0.134 2.622 -0.918", "H 1.077 2.211 0.411"], "held point 1": ["C 1.547 -1.926 -0.948", "Si 0.711 -0.475 -0.220", "O -0.331 0.400 -0.957", "O 1.165 -0.188 1.284", "C -1.723 -2.122 1.273", "F 2.878 1.320 -1.900", "O -0.030 1.696 2.608", "O -1.625 2.299 0.495", "O 0.713 1.989 -2.822", "H 1.148 -2.841 -0.479", "H 1.375 -1.970 -2.032", "H 2.627 -1.877 -0.738", "H -1.216 1.605 -0.085", "H 0.719 0.542 1.838", "H -2.600 -2.708 1.584", "H -0.842 -2.458 1.838", "H -1.908 -1.057 1.470", "H -1.561 -2.283 0.196", "H -0.540 1.340 3.353", "H -0.706 1.983 1.938", "H 0.164 1.411 -2.223", "H -2.554 2.039 0.586", "H 0.562 1.658 -3.722", "H 2.029 1.623 -2.337"], "the products' complex": ["C -0.827 -3.482 -0.893", "Si -0.439 -1.699 -0.723", "O -1.663 -0.887 -0.021", "O 0.031 -1.051 -2.145", "C 0.016 1.400 2.708", "F 0.853 -1.556 0.284", "O 2.485 0.837 0.128", "O 0.710 1.559 -1.802", "O -1.663 1.770 -0.422", "H -1.666 -3.628 -1.591", "H -1.110 -3.909 0.082", "H 0.044 -4.037 -1.276", "H -1.703 0.105 -0.117", "H 0.283 -0.092 -2.158", "H 0.524 1.188 3.660", "H -1.021 1.710 2.904", "H 0.015 0.498 2.081", "H 2.040 -0.004 0.339", "H 1.434 1.428 -1.137", "H 2.384 1.374 0.930", "H 1.066 2.142 -2.491", "H -0.814 1.855 -0.918", "H -1.528 2.271 0.397", "H 0.546 2.208 2.181"], "saddle 2": ["C 0.379 -2.577 1.923", "Si 0.035 -1.159 0.808", "O 1.050 -1.119 -0.448", "O -1.543 -1.099 0.440", "C 0.502 0.399 2.056", "F -0.320 1.745 -0.033", "O 1.446 2.293 -1.915", "O -2.073 0.610 -1.553", "O 0.392 -0.096 -2.797", "H 0.158 -3.512 1.384", "H -0.252 -2.533 2.824", "H 1.436 -2.589 2.229", "H 0.797 -0.735 -1.343", "H -1.869 -0.526 -0.305", "H -0.194 0.070 2.842", "H 0.638 1.480 2.255", "H 1.519 0.000 2.191", "H 0.093 0.901 0.994", "H 1.184 3.115 -2.355", "H 0.804 2.181 -1.167", "H -1.505 1.239 -1.032", "H -2.930 1.043 -1.679", "H 0.814 0.788 -2.673", "H -0.559 0.081 -2.649"], "intermediate 2": ["C -0.719 -1.033 3.042", "Si -0.108 -0.741 1.352", "O -0.760 -1.491 0.149", "O 1.155 0.194 1.211", "C -1.967 1.756 1.028", "F -0.277 -1.428 -2.146", "O 2.412 -1.676 -2.088", "O 2.235 0.810 -0.956", "O 0.036 1.229 -2.542", "H -1.778 -1.327 3.021", "H -0.132 -1.853 3.489", "H -0.582 -0.131 3.655", "H -0.181 0.272 -2.457", "H 1.619 0.456 0.296", "H -1.394 1.643 0.096", "H -2.681 2.584 0.905", "H -1.291 1.992 1.863", "H -0.518 -1.459 -0.977", "H -0.695 1.692 -2.105", "H 2.781 -1.720 -2.983", "H 2.466 -0.061 -1.369", "H 1.482 1.127 -1.517", "H 1.434 -1.674 -2.210", "H -2.536 0.839 1.241"], "saddle 3": ["C 0.140 -1.623 2.829", "Si 0.000 -1.029 1.112", "O -1.434 -0.603 0.624", "O 1.254 -1.060 0.180", "C 0.643 1.936 2.038", "F -2.063 0.180 -1.539", "O -0.828 -1.635 -3.028", "O 1.353 -0.387 -2.135", "O -0.083 1.866 -2.074", "H -0.061 -2.709 2.838", "H 1.155 -1.452 3.214", "H -0.603 -1.125 3.469", "H -0.890 1.335 -1.853", "H 1.313 -0.733 -0.957", "H 0.860 2.956 2.389", "H 0.453 1.966 0.955", "H -0.245 1.563 2.569", "H -1.718 -0.248 -0.361", "H 0.083 2.415 -1.293", "H -1.049 -1.531 -3.966", "H 0.641 -0.933 -2.580", "H 0.961 0.535 -2.137", "H -1.396 -0.980 -2.547", "H 1.513 1.298 2.252"], "saddle 4": ["C 0.694 1.344 -0.986", "Si 1.543 0.152 0.116", "O 1.206 0.140 1.689", "O 3.150 0.273 -0.143", "C 1.303 -1.799 -0.538", "F -1.184 -0.990 -0.127", "O -0.776 1.425 2.782", "O -1.827 -0.693 -2.684", "O -2.686 0.793 1.003", "H -0.370 1.432 -0.732", "H 0.785 1.028 -2.037", "H 1.176 2.328 -0.875", "H 0.427 0.644 2.094", "H 3.780 -0.228 0.399", "H 2.023 -2.114 0.234", "H 0.674 -2.701 -0.668", "H 1.764 -1.621 -1.518", "H 0.222 -1.307 -0.283", "H -1.550 1.262 2.175", "H -0.630 2.384 2.763", "H -1.614 -0.821 -1.726", "H -2.509 -1.352 -2.876", "H -3.457 0.341 1.377", "H -2.148 0.080 0.559"]}, "run_times": ["search by a learned potential (OrbMol-v2) plus a model of solvation (24 atoms): 574 s on 32 vCPUs (AMD EPYC).", "convergence of saddles, with the descents to their ends, by B3LYP-D4 in C-PCM water, in PySCF, 8 runs (24 atoms): 237 to 730 s each on 8 vCPUs (AMD EPYC, Intel Xeon).", "relaxation of the lowest candidates by B3LYP-D4 in C-PCM water, in PySCF, 6 runs (24 atoms): 40 to 567 s each on 8 vCPUs (AMD EPYC, Intel Xeon).", "vibrations by B3LYP-D4 in C-PCM water, in PySCF, 10 runs (24 atoms): 399 to 687 s each on 16 vCPUs (AMD EPYC, Intel Xeon).", "def2-TZVPD single points in PySCF, in four functionals in SMD water, and in ωB97M-V also in C-PCM and a vacuum, 19 runs (2 to 24 atoms): 11 to 883 s each on 4 vCPUs (AMD EPYC, Intel Xeon).", "search by a learned potential (OrbMol-v2) plus a model of solvation, 3 runs (11 to 13 atoms): 90 to 238 s each on 16 vCPUs (AMD EPYC).", "relaxation of the lowest candidates by B3LYP-D4 in C-PCM water, in PySCF, 9 runs (2 to 13 atoms): 12 to 119 s each on 4 vCPUs (AMD EPYC, Intel Xeon).", "vibrations by B3LYP-D4 in C-PCM water, in PySCF, 6 runs (2 to 13 atoms): 7 to 189 s each on 4 vCPUs (AMD EPYC, Intel Xeon).", "search by a learned potential (OrbMol-v2) plus a model of solvation, 3 runs (2 to 10 atoms): 11 to 195 s each on 4 vCPUs (AMD EPYC)."]}